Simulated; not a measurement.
{"formula": "Y2TiNbSi2", "space_group": "P-4m2", "property": "magnetic ground state among collinear orders", "method": {"name": "r²SCAN", "program": "dft", "known_error": "On metals with no moment on V to Ni or in an f shell in our tests, it told rightly whether a magnet has a net moment or is an antiferromagnet in 4 of 7, gave moments to 7 of 18 that have no magnetic order, and made weak magnets' moments several times too large. Its competing phases and elements may have used any of our builds. Put on one zero, their energies agreed within 0.13 meV per atom in nine of ten, but about one magnetic run in fifty ended in another state."}, "notes": ["The moments are spins alone, and a site's is that within a sphere whose radius is about 0.4 of its atom's shortest bond.", "r²SCAN can give a metal moments that are too large, or that the real one lacks, and can choose the wrong order."], "caution": "Some of these results are doubtful; see the notes after them.", "structure": {"cell": {"a": 4.004, "c": 7.738}, "sites": [["Y", "2g", 0, 0.5, 0.3481], ["Ti", "1a", 0, 0, 0], ["Nb", "1b", 0.5, 0.5, 0], ["Si", "2g", 0, 0.5, 0.764]], "relaxed_in": "r²SCAN", "starting_structure": "a calculated one from the Open Quantum Materials Database"}, "values": {"magnetic_order": "antiferromagnetic", "kind_of_order_is_decided_in_this_method": true, "net_moment_μB_per_formula_unit": 0.0, "site_moments_μB": {"Y": [0.16, -0.16]}, "list_of_orders": [{"order": "the ground state's order (spins opposed in all of the Y–Y pairs at 6.09 Å)", "energy_meV_per_magnetic_atom": -8.9}, {"order": "parallel spins", "energy_meV_per_magnetic_atom": 0}, {"order": "spins opposed in half of the Ti–Ti pairs at 4.00 Å (0.1 μB on Y and 0.3 μB on Ti)", "energy_meV_per_magnetic_atom": 16.2}]}, "ground_state": {"method": "r²SCAN", "program": "dft", "energy_above_hull_meV_per_atom": 8}, "notes_on_the_results": {"notes": ["By their coarse meshes of k-points, the list's energies can be several meV off.", "Spins are parallel out to 5.66 Å, and opposed in all of the Y–Y pairs at 6.09 Å and in none at 6.75 Å. The spins form (001) layers 2.4 to 5.4 Å apart, two up and two down.", "This is the lowest state found from seven collinear starts. The list's distances and energies, per Y, are from rougher runs with fewer k-points, on the structure relaxed from parallel spins. With the two compared states relaxed and with the full k-points, this state lies 7.3 meV per Y below parallel spins. The list leaves out the state without moments, which lies at +38."]}}